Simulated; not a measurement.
{"formula": "Cu3Au", "space_group": "Pm-3m", "property": "sound speeds, the Debye temperature, and rough estimates of the thermal conductivity", "method": {"name": "Christoffel's equation for sound, starting from the crystal as relaxed in AM05", "program": "VASP 6.6.1", "run_in": "AM05", "by_quantity": ["Debye temperature, longitudinal speed of sound, transverse speed of sound: AM05, from the elastic constants"], "in_general": "The elastic constants, from strained cells in the ground state's own method, give the speeds and the Debye temperature. Cahill's model gives the conductivity of a glass, and Slack's formula a rough one for the crystal, with no scattering calculated and the anharmonicity guessed from Poisson's ratio. In our test on 51 measured crystals, with r²SCAN's elastic constants, Slack's was typically off by a factor of 2.6, either way. The ground state's own program gives the stresses. Our own scripts fit the elastic constants to them, and apply the published formulas."}, "values": {"longitudinal_sound_speed_of_a_polycrystal_in_km/s": 4.42, "shear_sound_speed_of_a_polycrystal_in_km/s": 2.14, "Debye_mean_of_the_sound_speeds_in_km/s": 2.38, "highest_sound_speed_in_any_direction_in_km/s": 4.72, "lowest_sound_speed_in_any_direction_in_km/s": 1.63, "acoustic_impedance_of_a_polycrystal_in_MRayl": 55.7, "Debye_temperature_from_the_elastic_constants_in_K": 303, "least_lattice_thermal_conductivity_at_300_K_by_Cahill's_model_in_W/(m_K)": 0.81, "lattice_thermal_conductivity_at_300_K_by_Slack's_formula_in_W/(m_K)": null}, "structure": {"cell": {"a": 3.711}, "sites": [["Cu", "3c", 0, 0.5, 0.5], ["Au", "1a", 0, 0, 0]], "relaxed_in": "AM05", "starting_structure": "a measured one from the Crystallography Open Database"}, "notes_on_the_results": {"notes": ["Sound, from the elastic constants by VASP's AM05: in a polycrystal 4.42 km/s lengthwise and 2.14 in shear, from a bulk modulus of 169 GPa, a shear modulus of 57.9 GPa and a density of 12.60 g/cm³. Its acoustic impedance is 55.7 MRayl.", "The three waves' speeds in km/s are 4.12, 2.58 and 2.58 along a. Over all directions they range from 1.63 to 4.72.", "Debye temperature: 303 K, from a mean speed of 2.38 km/s, which is over the single crystal's directions and weights the slowest waves most.", "Cahill's model gives 0.81 W/(m K) at 300 K for the conductivity that its lattice would have as a glass, which is roughly the least that it could have.", "In AM05 it is a metal, whose electrons carry and scatter heat, so Slack's estimate is left out."]}, "run_times": {"this_calculation": ["The learned potential PET-OMat, finite-difference Hessian to precondition DFT's relaxation, 2 runs (4 atoms): 1 s each on 4 vCPUs (AMD EPYC).", "VASP, AM05 relaxation in a fixed cell for the elastic constants, 2 runs (4 atoms, 20×20×20 k-mesh, 1 step): 4.3 to 4.5 min each on 16 vCPUs (Intel Xeon).", "Together these used 2.4 vCPU-hours."]}}